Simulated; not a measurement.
{"title": "OH• breaking the last Si–Si back bond of (*Si)Si(OH)₃, on Si(111), with one H on each top Si atom (after 2 H₂O)", "sort": "a radical's attack on the last back bond", "process": "chemical etching, by neutral molecules or atoms in a vacuum, with no ions, light or solvent", "equation": "(*Si)Si(OH)₃ + OH(g) → *Si• + Si(OH)₄(g)", "notation": "A star marks an atom that is bound to the rest of the solid, a dot a dangling bond, and (g) one molecule or atom in the gas.", "surface": "Si(111), with one H on each top Si atom. On the reacting Si atom, OH took the place of H. The surface had already been through (*Si)₃Si(OH) + H₂O(g) → (*Si)₂Si(OH)₂ + *SiH. Then came (*Si)₂Si(OH)₂ + H₂O(g) → (*Si)Si(OH)₃ + *SiH. Each earlier step gave the lowest such product that a search found, whatever its barrier.", "molecules": ["OH, hydroxyl radical"], "series": [{"series": "A radical breaks one of a surface atom's bonds (the etchant: OH; the atom's end groups: (OH)₃; the atom's bonds to the solid: 1; the atom that the radical attacks: the reacting one; the earlier steps: 2 × H₂O; the kind of bond: one to the solid)", "what_changes": "the surface and its site", "here": "Si(111), with one H on each top Si atom; site 1; (*Si)Si(OH)₃; bond to *Si (a back bond)"}, {"series": "A radical breaks one of a surface atom's bonds (the etchant: OH; the surface: Si(111), with one H on each top Si atom; the site: 1; the atom's end groups at first: (OH); the atom that the radical attacks: the reacting one; the kind of bond: one to the solid; the earlier steps' gas: H₂O)", "what_changes": "the number of earlier steps on that atom", "here": "2, (*Si)Si(OH)₃, bond to *Si (a back bond)"}], "method": {"slab": "The slab was cut from the bulk crystal, with 3 bilayers and an H-capped back. The lowest bilayer and its H are held. For this record DFT relaxed all but the 27 held atoms of the slab's 79 (Si₅₄H₂₂O₃), in a periodic cell of 11.53 by 11.53 Å at 120° (1.15 nm²) that is 27.5 Å high.", "dft": "Plane-wave PAW DFT, with a cutoff of 540 eV (around which the plane waves fade out), a 2×2 mesh of k-points shifted from Γ by 0.5 and 0.5 of a step, Gaussian smearing of 0.01 eV and a dipole correction. Each gas is one molecule in a box, at the same cutoff. Structures were converged on r²SCAN+rVV10's own forces, to 0.03 eV/Å unless a doubt says otherwise, by our optimiser, in which a learned potential only chooses the next point. Each energy is then a single point with a search for lower electronic states, magnetic ones included. The values in HSE06-D3(BJ), rev-vdW-DF2 and RPBE are such single points on r²SCAN+rVV10's structures, and not those methods' own minima or saddles. RPBE has no dispersion term, so can put a state that dispersion binds, as it does a large adsorbed molecule, far too high.", "search": "Paths were searched with the potential PET-MAD (PET-MAD-S 1.6, learned from r²SCAN without spin), with D3(BJ) added. From 1 choice of reacting atoms it relaxed 80 poses with the bonds half made, tried to climb from 5 of them to saddles, and drove the bonds from 26 other starts, and found 0 paths. The lowest paths, if any, were then tried in DFT. A lower path, or another reaction altogether, may exist. Any barrier between the gas and the path's start wasn't searched for in DFT. Beside those counts, a second search from 24 new starts, with another learned potential, offered DFT no further path. Paths that begin after some other reaction were refused. The lowest product was also sought by a second search, from new starts. The searches for paths gave DFT none of this step. In a further try DFT led the etchant to the bond along 5 open lines, which PET-MAD had helped to choose. On a line, one of the etchant's atoms was held near points 0.2 Å apart while the rest relaxed roughly, and was then let go. Saddles were sought freely from the humps of any line that ended as asked. Of 5 starts, 1 gave the step's new bonds with no other change, and 4 took the etchant to another atom or bond. The path that is given came from that try.", "zero_point_terms": "They are harmonic, from the vibrations of 15 atoms at and around the reacting bonds, with all the others held.", "warnings": "The optimiser's points go through the program's interface for dynamics, which can warn of a trajectory's energy whenever the search jumps to an unrelated structure. A real change of electronic state at a given structure shows against its single point, and is then listed as a doubt."}, "known_errors": ["For five abstractions of H from silanes and germane by H or Br atoms in the gas, whose measured activation energies are 0.03 to 0.22 eV, r²SCAN+rVV10 and HSE06-D3(BJ) gave no barrier, and CCSD(T) on r²SCAN+rVV10's paths was 67% too low, so all missed our mark. The highest step of one atom's removal didn't predict the measured activation energies of eight whole etches of Si and SiO₂, and missed our mark. Three of those, all by halogens or their atoms, had a stage for which no path to a stable product was found, and the other five were off by 0.8 eV on average (about 80%).", "In a random 44 steps with a whole barrier, a harder search from another seed moved that by a mean 0.04 eV (3%), and lowered no highest saddle by over 0.05 eV, but in two it found only a barrier 0.3 or 0.5 eV (5 or 48%) higher. Of eight with a partial or stray path, it lowered one by 1.05 eV (75% of those barriers' mean). Of 11 with no barrier, it gave a saddle in one. ", "Energies are electronic ones, extrapolated to no smearing, with no zero-point, thermal or entropy terms and no spin–orbit coupling. They hold for this slab and coverage, and the slab's size wasn't varied for this case.", "A surface that earlier steps prepared may not be in its lowest form. ", "The earlier steps leave the group in a pit, where its neighbours' new atoms can press on it, and its leaving relieves that strain. "], "doubts": ["Semilocal DFT spreads an unpaired electron too widely, which usually lowers a radical's barriers, and can remove them.", "Some of these results are doubtful; see the notes after them."], "reacting_bonds": {"mechanism_searched": "The radical binds to the reacting Si atom, and the bond parts. An attack on the bond's other atom is another step.", "site_and_mechanism": "directly", "bonds_to_form": ["Si46–O80"], "bonds_to_break": ["Si46–Si43"]}, "outcome": "No barrier was found along this path. DFT followed it to the reacted state. It starts 0.18 eV below the reactants apart, with the gas's nearest atom 2.9 Å from one of the surface's. The etchant was led in along one line, and was let go 2.1 Å from the atom at which it was aimed. From any point to a later one the energy rose by no more than 0.02 eV. The step's largest rise is from the path's end to the products apart. A free etchant may well be drawn to another atom first.", "values": [{"quantity": "barrier from the path's start to its end", "definition": "No saddle was found, in r²SCAN+rVV10. The other methods didn't test that.", "eV": {"r²SCAN+rVV10": 0.0}}, {"quantity": "largest rise", "definition": "Each method's own largest rise from one state to a later one, between the reactants and the products, among the states that it calculated. In r²SCAN+rVV10 it's from the path's end to the products apart.", "eV": {"r²SCAN+rVV10": 0.44, "HSE06-D3(BJ)": 0.51, "rev-vdW-DF2": 0.41, "RPBE": 0.0}, "agreement": "The slab's 3 methods with dispersion span 0.10 eV, or 23% of r²SCAN+rVV10's value.", "zero_point_term_to_add_eV": {"r²SCAN+rVV10": -0.02}}, {"quantity": "reaction energy", "definition": "The energy of the products apart less that of the reactants apart. It's negative where the step releases energy. The surface after was relaxed from this path's end, and may not be in its lowest form.", "eV": {"r²SCAN+rVV10": -3.51, "HSE06-D3(BJ)": -3.36, "rev-vdW-DF2": -3.56, "RPBE": -4.1}, "agreement": "The slab's 3 methods with dispersion agree on the sign, and span 0.20 eV, or 6% of r²SCAN+rVV10's value. RPBE, without dispersion, has the same sign as r²SCAN+rVV10.", "zero_point_term_to_add_eV": {"r²SCAN+rVV10": 0.12}}, {"quantity": "reaction energy before anything leaves", "definition": "The energy of the path's end less that of the reactants apart.", "eV": {"r²SCAN+rVV10": -3.96, "HSE06-D3(BJ)": -3.87, "rev-vdW-DF2": -3.97, "RPBE": -3.84}, "agreement": "The slab's 3 methods with dispersion agree on the sign, and span 0.10 eV, or 3% of r²SCAN+rVV10's value. RPBE, without dispersion, has the same sign as r²SCAN+rVV10.", "zero_point_term_to_add_eV": {"r²SCAN+rVV10": 0.14}}, {"quantity": "desorption energy of what leaves", "definition": "The energy of the products apart less that of the path's end. It includes the surface's relaxation afterwards, and no barrier to it was searched for.", "eV": {"r²SCAN+rVV10": 0.44, "HSE06-D3(BJ)": 0.51, "rev-vdW-DF2": 0.41, "RPBE": -0.27}, "agreement": "The slab's 3 methods with dispersion agree on the sign, and span 0.10 eV, or 23% of r²SCAN+rVV10's value. RPBE, without dispersion, has the opposite sign to r²SCAN+rVV10.", "zero_point_term_to_add_eV": {"r²SCAN+rVV10": -0.02}}], "notes": ["A separate search over sites and conformers found no product of this equation alone that lies more than 0.05 eV below this path's."], "states": {"about": "All of these are r²SCAN+rVV10's, unless a key names another method. An atom's number is its place in the cell, and a bonded neighbour is any atom within about 1.3 times the sum of the covalent radii, which at a saddle can be a mere contact. Energies count from the surface before the step, with any arriving gas far away. Stiff vibrations are the harmonic ones above 1300 cm⁻¹, of the atoms around the reacting bonds alone. Bader's charges are left out where their basins were doubtful, and on a slab with covalent bonds between like atoms, where their signs can mislead. Löwdin's are on another scale, and are too positive by the electrons that their orbitals miss, as their mean shows. Atoms' moments are Hirshfeld's. A slab's gap and edges are those of the whole thin slab at its k-points, surface states and underside included, so they aren't the material's own. Those points omit Γ, so they can overstate even the slab's gap, and serve only to compare states. Where a molecule has no bound empty level, its LUMO is a state of its box. The dipole is the whole cell's, and is positive where its positive end is on top.", "in_order": [{"state": "the surface before the step", "is": "a minimum", "lengths_Å": {"Si46–Si43": 2.39}, "stiff_vibrations_per_cm": [2088, 2137, 3778, 3827, 3847], "bonded_neighbours_Å": {"Si43": "Si52 2.34, Si47 2.35, Si46 2.39, Si28 2.46", "Si46": "O77 1.64, O74 1.64, O72 1.64, Si43 2.39"}, "loewdin_charges_e": {"Si43": -0.07, "Si46": 1.48, "mean of all atoms": 0.04}, "gap_eV": {"r²SCAN+rVV10": 1.5, "HSE06-D3(BJ)": 1.93}, "band_edges_from_the_vacuum_eV": {"r²SCAN+rVV10": {"highest_filled": -4.85, "lowest_empty": -3.35}, "HSE06-D3(BJ)": {"highest_filled": -5.1, "lowest_empty": -3.18}}, "dipole_e_Å": 0.15}, {"state": "the arriving gas", "is": "a molecule of HO", "stiff_vibrations_per_cm": [3717], "bonded_neighbours_Å": {"O80": "H81 0.97"}, "loewdin_charges_e": {"O80": -0.36, "mean of all atoms": 0.04}, "moments_muB": {"molecule": 1.0, "O80": 0.96}, "homo_lumo_gap_eV": {"r²SCAN+rVV10": 2.34, "HSE06-D3(BJ)": 4.1}}, {"state": "the path's start", "is": "no minimum, but the outer end of the line along which the etchant was led", "energy_eV": -0.18, "lengths_Å": {"Si46–O80": 3.8, "Si46–Si43": 2.37}}, {"state": "the path's end", "is": "a minimum", "energy_eV": -3.96, "lengths_Å": {"Si46–O80": 1.63, "Si46–Si43": 4.49}, "stiff_vibrations_per_cm": [2122, 2172, 3806, 3813, 3854, 3885], "bonded_neighbours_Å": {"Si43": "Si47 2.33, Si52 2.33, Si28 2.33", "Si46": "O72 1.63, O74 1.63, O80 1.63, O77 1.63", "O80": "H81 0.96, Si46 1.63"}, "loewdin_charges_e": {"Si43": 0.01, "Si46": 1.85, "O80": -0.78, "mean of all atoms": 0.04}, "moments_muB": {"cell": 1.0, "Si43": 0.51}, "gap_eV": {"r²SCAN+rVV10": 1.05, "HSE06-D3(BJ)": 1.37}, "dipole_e_Å": 0.06}, {"state": "the surface after the step", "is": "a minimum", "stiff_vibrations_per_cm": [2148, 2151], "bonded_neighbours_Å": {"Si43": "Si47 2.32, Si52 2.32, Si28 2.33"}, "loewdin_charges_e": {"Si43": 0.02, "mean of all atoms": 0.04}, "moments_muB": {"cell": 1.0, "Si43": 0.52}, "gap_eV": {"r²SCAN+rVV10": 1.06, "HSE06-D3(BJ)": 1.38}, "band_edges_from_the_vacuum_eV": {"r²SCAN+rVV10": {"highest_filled": -4.9, "lowest_empty": -3.85}, "HSE06-D3(BJ)": {"highest_filled": -5.08, "lowest_empty": -3.7}}, "dipole_e_Å": 0.01}, {"state": "the leaving gas", "is": "a molecule of SiH₄O₄", "lengths_Å": {"Si46–O80": 1.63}, "stiff_vibrations_per_cm": [3884, 3885, 3887, 3888], "bonded_neighbours_Å": {"Si46": "O77 1.63, O80 1.63, O74 1.63, O72 1.63", "O80": "H81 0.96, Si46 1.63"}, "loewdin_charges_e": {"Si46": 1.87, "O80": -0.79, "mean of all atoms": 0.05}, "homo_lumo_gap_eV": {"r²SCAN+rVV10": 7.24, "HSE06-D3(BJ)": 7.96}}]}, "structures": {"about": "Positions in Å of the reacting groups and the atoms that hold them, with the vacuum along +z. The minima and saddles are r²SCAN+rVV10's. The slab is periodic in its plane, so two bonded atoms may be printed a cell apart.", "the path's start": "Si28 1.99 5.51 11.59; Si43 1.84 5.61 14.03; Si46 2.86 5.09 16.11; Si47 1.83 7.90 14.56; Si52 -0.14 4.46 14.52; O72 1.72 5.60 17.19; H73 0.92 5.08 17.25; O74 4.14 6.04 16.48; H76 4.13 6.37 17.39; O77 3.18 3.50 16.36; H79 3.34 3.28 17.28; O80 3.41 4.98 19.87; H81 2.87 5.12 20.66", "the path's end": "Si28 1.93 5.54 11.42; Si43 1.86 5.59 13.75; Si46 3.94 4.43 17.57; Si47 1.93 7.77 14.55; Si52 -0.01 4.43 14.51; O72 2.47 3.77 17.30; H73 1.94 4.14 16.59; O74 3.85 5.96 17.03; H76 4.67 6.45 16.92; O77 5.17 3.71 16.78; H79 5.55 2.94 17.19; O80 4.27 4.24 19.15; H81 3.54 4.34 19.76"}, "notes_on_the_results": {"doubts": ["The program warned of the electronic state or energy of the path's end (changed spin)."]}, "run_times": ["relaxations with the learned potential PET-MAD and D3(BJ), 2 runs (73 to 79 atoms): 78 to 466 s each on 8 vCPUs (AMD EPYC).", "r²SCAN+rVV10 relaxation, with the learned potential PET-MAD choosing the steps, 19 runs (72 to 81 atoms): 27 to 2,093 s each on 16 vCPUs (AMD EPYC, Intel Xeon, Intel Xeon 6975P-C).", "r²SCAN+rVV10 single point, with a search for lower electronic states, 21 runs (72 to 81 atoms): 36 to 825 s each on 16 vCPUs (AMD EPYC, AMD EPYC 9755, Intel Xeon).", "search for the lowest product with the learned potential PET-MAD and D3(BJ), 4 runs (76 to 81 atoms): 76 to 347 s each on 16 vCPUs (AMD EPYC, Intel Xeon).", "r²SCAN+rVV10 relaxation of a molecule in the DFT code, with the learned potential PET-MAD choosing the steps, 5 runs (2 to 9 atoms): 9 to 65 s each on 8 vCPUs (AMD EPYC, Intel Xeon).", "r²SCAN+rVV10 single point of a molecule in the DFT code, with a search for lower electronic states, 5 runs (2 to 9 atoms): 13 to 40 s each on 8 vCPUs (AMD EPYC, Intel Xeon).", "search for the step's paths with the learned potential PET-MAD and D3(BJ), 2 runs (81 atoms): 2,294 to 2,713 s each on 16 vCPUs (AMD EPYC, Intel Xeon).", "starts for a second search with the learned potential PET-MAD and D3(BJ), 2 runs (81 atoms): 110 to 209 s each on 8 vCPUs (AMD EPYC, Intel Xeon).", "searches for saddles and their ends with a learned potential, and not DFT, 2 runs (81 atoms): 59 to 229 s each on one shared H100.", "first guesses at the step's saddles with the learned potential PET-MAD and D3(BJ) (81 atoms): 167 s on 16 vCPUs (AMD EPYC).", "relaxations with a learned potential, and not DFT (72 atoms): 6 s on one shared H100.", "checks of the proposed structures with the learned potential PET-MAD and D3(BJ) (81 atoms): 42 s on 8 vCPUs (Intel Xeon).", "rev-vdW-DF2 single point of a molecule in the DFT code, with a search for lower electronic states, 2 runs (2 to 9 atoms): 14 to 16 s each on 8 vCPUs (AMD EPYC).", "RPBE single point of a molecule in the DFT code, with a search for lower electronic states, 2 runs (2 to 9 atoms): 7 to 13 s each on 8 vCPUs (AMD EPYC, Intel Xeon).", "HSE06-D3(BJ) single point of a molecule in the DFT code, with a search for lower electronic states, 2 runs (2 to 9 atoms): 14 to 20 s each on 8 vCPUs (AMD EPYC, Intel Xeon).", "rev-vdW-DF2 single point, with a search for lower electronic states, 4 runs (72 to 81 atoms): 33 to 148 s each on 16 vCPUs (AMD EPYC, Intel Xeon).", "RPBE single point, with a search for lower electronic states, 4 runs (72 to 81 atoms): 25 to 68 s each on 16 vCPUs (AMD EPYC).", "HSE06-D3(BJ) single point, with a search for lower electronic states, 2 runs (72 to 79 atoms): 13 s each on one H200.", "r²SCAN+rVV10 force constants by finite differences in the DFT code, 7 runs (72 to 81 atoms): 408 to 3,690 s each on 16 vCPUs (AMD EPYC, Intel Xeon).", "r²SCAN+rVV10 force constants by finite differences in the DFT code, 2 runs (2 to 9 atoms): 70 to 176 s each on 8 vCPUs (AMD EPYC).", "r²SCAN+rVV10 search for saddles and their ends in the DFT code, with the learned potential PET-MAD choosing the steps (81 atoms): 8,491 s on 16 vCPUs (Intel Xeon).", "HSE06-D3(BJ) single point, with a search for lower electronic states, 2 runs (79 to 81 atoms): 406 to 481 s each on 16 vCPUs (AMD EPYC, Intel Xeon 6975P-C).", "search for open lines to the bond with the learned potential PET-MAD and D3(BJ) (81 atoms): 440 s on 16 vCPUs (Intel Xeon).", "r²SCAN+rVV10 search for a direct attack in the DFT code, with the learned potential PET-MAD choosing the steps, 5 runs (81 atoms): 705 to 2,368 s each on 16 vCPUs (AMD EPYC, Intel Xeon).", "rev-vdW-DF2 single points on 2 structures in the DFT code, with a search for lower electronic states (81 atoms): 155 s on 16 vCPUs (AMD EPYC).", "RPBE single points on 2 structures in the DFT code, with a search for lower electronic states (81 atoms): 247 s on 16 vCPUs (Intel Xeon).", "HSE06-D3(BJ) single points on 2 structures in the DFT code, with a search for lower electronic states (81 atoms): 529 s on 16 vCPUs (AMD EPYC)."]}